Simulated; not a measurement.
{"formula": "TlTm(SO4)2", "space_group": "C2/m", "property": "Bader charges", "method": {"name": "r²SCAN, with Bader's analysis of the density", "program": "our DFT code", "known_error": "In our tests on ten compounds of lanthanides with 4f in the core, our DFT code's charge on the lanthanide was 0.03 to 0.08 e higher than VASP's, and no other element's differed by more."}, "notes": ["A Bader charge is not an oxidation state: in a salt it's usually smaller, and in an alloy it also counts how the atoms share the space.", "Our own script averages the atoms' charges, and gives any maximum of the density on a bond between two like atoms of a non-metal or metalloid to those atoms.", "The values leave out spin–orbit coupling.", "The remaining notes are on the crystal's structure and ground state.", "Tm is calculated as trivalent, with its 4f electrons held in the core, so their moment and levels are left out. Its PAW file is pslibrary's, regenerated with an added f projector that was set by agreement with VASP.", "Tm's empty 4f level may really lie below the conduction band, and narrow the gap.", "The gap in r²SCAN is usually too narrow, unless a real 4f level lies inside it.", "With spin–orbit coupling a gap in r²SCAN is usually too narrow, so it needn't be nearer the real one than the gap without.", "The ground state's values with spin–orbit coupling are our DFT code's without it, plus the changes that VASP finds in r²SCAN, since our DFT code can't add it with our PAW files that hold 4f electrons in the core."], "caution": "The crystal's structure or ground state is in some doubt; see the notes after the results.", "structure": {"cell": {"a": 8.885, "b": 5.429, "c": 8.307, "beta": 93.07}, "sites": [["Tl", "2a", 0, 0, 0], ["Tm", "2c", 0, 0, 0.5], ["S", "4i", 0.3614, 0, 0.7158], ["O", "4i", 0.231, 0, 0.5968], ["O", "4i", 0.3162, 0, 0.8806], ["O", "8j", 0.0457, 0.2784, 0.316]], "relaxed_in": "r²SCAN", "starting_structure": "a calculated one from the Alexandria database"}, "values": {"mean_charges_e": {"Tl": 0.9, "Tm": 2.35, "S": 4.12, "O": -1.44}, "mean_basin_volumes_Å3": {"Tl": 31.7, "Tm": 12.3, "S": 3.5, "O": 17.1}}, "ground_state": {"method": "r²SCAN", "program": "our DFT code", "energy_above_hull_meV_per_atom": 0, "magnetic_order_without_4f_moments": "none"}, "notes_on_the_results": {"notes": ["The basins leave out 6% of the cell, where the density is under 0.001 electrons per bohr³.", "The remaining notes are on the crystal's structure and ground state.", "The ground state's band edges weren't searched for again with spin–orbit coupling, so its gap with that may be too wide."]}, "run_times": {"this_property": ["Our DFT code, r²SCAN single point with Bader charges (12 atoms, 196 k-points): 33 s on 4 vCPUs (Intel Xeon)."]}}